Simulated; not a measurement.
{"formula": "ZnNi2O4", "space_group": "I4_1/a", "property": "phonon spectrum", "method": {"name": "harmonic phonons by finite displacements in r²SCAN+U", "program": "The DFT code for the forces and phonopy 4.13 for the interpolation, with our own scripts for the force constants and sums", "known_error": "In our tests of r²SCAN on magnetic insulators, mostly with a U, the highest optical frequency at Γ, without any longitudinal shift, was typically 1% from the measured one and at worst 35% (17 crystals), and the entropy, which lacks the spins' part, up to 22% too low (4)."}, "notes": ["The force constants are from frozen waves at 4 distinct wavevectors, on a superlattice that is at least 11 Å across.", "The sums over the modes are given whether or not the crystal survives to each temperature, and leave out anharmonicity, thermal expansion and the spins' part.", "An instability between the calculated wavevectors could be missed, as could a weak one to a uniform strain.", "The Debye temperature is that of a Debye spectrum with the same mean frequency, and can lie far from the usual one, which rests on the sound waves.", "The dispersion's lines are in the reciprocal axes of the conventional cell, and run from Γ up to the wave that doubles the primitive cell. A point with * is interpolated, which is least sure for the lowest branches, and can make a real mode imaginary. Without the LO–TO splitting, its longitudinal modes may be too low at ζ = 0, and any interpolated point is less sure.", "Wavevectors q are in the reciprocal axes of the conventional cell.", "The remaining notes are on the crystal's structure and ground state.", "In our tests on oxides, the gap in r²SCAN with a U missed measured ones by 0.5 eV on average, and was about as often too wide as too narrow.", "r²SCAN+U can choose the wrong magnetic order, or give one to a crystal that really has none."], "caution": "Some of these results are doubtful; see the notes after them.", "values": {"has_imaginary_modes": false, "highest_frequency_cm-1": 679, "optical_frequencies_at_gamma_cm-1": [169, 169, 173, 176, 181, 181, 196, 215, 215, 281, 298, 306, 322, 322, 332, 337, 337, 370, 396, 411, 431, 431, 444, 444, 462, 467, 474, 556, 560, 560, 566, 573, 573, 585, 631, 631, 640, 657, 668], "frequencies_at_zone_boundary_cm-1": {"q = (1/2, 0, 1/2)": [92, 99, 124, 129, 161, 179, 186, 190, 200, 231, 238, 253, 258, 267, 267, 312, 329, 338, 355, 365, 384, 394, 397, 405, 439, 445, 456, 484, 486, 499, 542, 549, 552, 558, 569, 591, 596, 604, 618, 628, 648, 679], "q = (1/2, 1/2, 0)": [125, 125, 139, 139, 172, 172, 178, 178, 229, 229, 248, 248, 263, 263, 272, 272, 335, 335, 347, 347, 373, 373, 418, 418, 435, 435, 461, 461, 503, 503, 540, 540, 566, 566, 577, 577, 610, 610, 624, 624, 643, 643], "q = (0, 0, 1)": [133, 133, 139, 139, 178, 178, 185, 185, 235, 235, 252, 252, 259, 259, 268, 268, 316, 316, 390, 390, 390, 390, 415, 415, 419, 419, 487, 487, 504, 504, 532, 532, 576, 576, 584, 584, 601, 601, 622, 622, 636, 636]}, "dispersion_cm-1": {"(ζ, 0, 0)": {"ζ = 0": [0, 0, 0, 169, 169, 173, 176, 181, 181, 196, 215, 215, 281, 298, 306, 322, 322, 332, 337, 337, 370, 396, 411, 431, 431, 444, 444, 462, 467, 474, 556, 560, 560, 566, 573, 573, 585, 631, 631, 640, 657, 668], "ζ = 1/2*": [86, 109, 142, 151, 167, 168, 184, 189, 198, 212, 215, 246, 251, 274, 311, 313, 315, 336, 352, 355, 372, 394, 400, 424, 429, 450, 452, 476, 487, 497, 530, 549, 569, 569, 575, 577, 591, 612, 624, 627, 651, 661], "ζ = 1": [133, 133, 139, 139, 178, 178, 185, 185, 235, 235, 252, 252, 259, 259, 268, 268, 316, 316, 390, 390, 390, 390, 415, 415, 419, 419, 487, 487, 504, 504, 532, 532, 576, 576, 584, 584, 601, 601, 622, 622, 636, 636]}, "(ζ, ζ, 0)": {"ζ = 0": [0, 0, 0, 169, 169, 173, 176, 181, 181, 196, 215, 215, 281, 298, 306, 322, 322, 332, 337, 337, 370, 396, 411, 431, 431, 444, 444, 462, 467, 474, 556, 560, 560, 566, 573, 573, 585, 631, 631, 640, 657, 668], "ζ = 1/4*": [74, 77, 124, 152, 159, 168, 183, 184, 189, 212, 220, 231, 272, 280, 308, 311, 331, 334, 337, 340, 380, 381, 401, 425, 443, 445, 453, 457, 478, 491, 541, 557, 562, 571, 571, 579, 585, 621, 630, 631, 657, 658], "ζ = 1/2": [125, 125, 139, 139, 172, 172, 178, 178, 229, 229, 248, 248, 263, 263, 272, 272, 335, 335, 347, 347, 373, 373, 418, 418, 435, 435, 461, 461, 503, 503, 540, 540, 566, 566, 577, 577, 610, 610, 624, 624, 643, 643]}, "(0, 0, ζ)": {"ζ = 0": [0, 0, 0, 169, 169, 173, 176, 181, 181, 196, 215, 215, 281, 298, 306, 322, 322, 332, 337, 337, 370, 396, 411, 431, 431, 444, 444, 462, 467, 474, 556, 560, 560, 566, 573, 573, 585, 631, 631, 640, 657, 668], "ζ = 1/2*": [84, 84, 132, 152, 152, 164, 194, 196, 196, 213, 215, 215, 267, 295, 310, 310, 316, 348, 361, 361, 361, 380, 422, 422, 425, 450, 463, 467, 467, 520, 544, 544, 554, 577, 577, 578, 586, 622, 623, 623, 654, 668], "ζ = 1": [133, 133, 139, 139, 178, 178, 185, 185, 235, 235, 252, 252, 259, 259, 268, 268, 316, 316, 390, 390, 390, 390, 415, 415, 419, 419, 487, 487, 504, 504, 532, 532, 576, 576, 584, 584, 601, 601, 622, 622, 636, 636]}}, "density_of_states": {"bin_width_cm-1": 40, "percent_of_modes": [0, 1, 3, 6, 10, 7, 6, 6, 7, 7, 7, 6, 5, 6, 11, 8, 4]}, "mean_frequency_cm-1": 383, "mean_frequency_by_element_cm-1": {"Zn": 188, "Ni": 309, "O": 469}, "debye_temperature_of_the_mean_frequency_K": 735, "widest_gap_cm-1": 0, "zero_point_energy_meV_per_atom": 71.3, "vibrational_free_energy_meV_per_atom": {"50 K": 71, "100 K": 70, "200 K": 64, "298 K": 50, "600 K": -26, "1000 K": -182}, "vibrational_entropy_J_per_K_mol_atoms": {"50 K": 0.6, "100 K": 3.0, "200 K": 9.9, "298 K": 16.4, "600 K": 31.2, "1000 K": 43.3}, "isochoric_heat_capacity_J_per_K_mol_atoms": {"50 K": 1.6, "100 K": 6.1, "200 K": 14.0, "298 K": 18.5, "600 K": 23.0, "1000 K": 24.2}, "isochoric_specific_heat_at_298_K_J_per_g_K": 0.526, "mean_on_site_force_constant_N_per_m": {"Zn": 165, "Ni": 401, "O": 225}, "rms_displacement_along_one_axis_at_298_K_Å": {"Zn": 0.072, "Ni": 0.058, "O": 0.071}, "rms_displacement_along_one_axis_at_0_K_Å": {"Zn": 0.04, "Ni": 0.035, "O": 0.051}, "rms_displacement_by_axis_at_298_K_Å": {"Zn": {"c": 0.072, "perpendicular to c": 0.072}, "Ni": {"c": 0.057, "perpendicular to c": 0.058}, "O": {"c": 0.07, "perpendicular to c": 0.071}}}, "structure": {"origin_choice": 2, "cell": {"a": 5.861, "c": 8.013}, "sites": [["Zn", "4a", 0, 0.25, 0.125], ["Ni", "8d", 0, 0, 0.5], ["O", "16f", 0.0225, 0.0224, 0.7356]], "relaxed_in": "r²SCAN+U (U = 2.4 eV on Ni)", "starting_structure": "a calculated one from the Materials Project"}, "ground_state": {"method": "r²SCAN+U", "program": "dft", "energy_above_hull_meV_per_atom": 0, "magnetic_order": "ferromagnetic"}, "notes_on_the_results": {"notes": ["With so small a gap the electrons are smeared by 0.15 eV, as a metal's are, which can put some of them across it.", "The band gap in r²SCAN+U is too small for Born charges, so the LO–TO splitting is left out near Γ, and the top of each band of modes may be too low. So may the highest frequency, and any gap between the bands may be too wide or not be real.", "The zone's boundary is listed only where a wave doubles the cell. The softest mode there has 51% of its kinetic energy on Ni, 28% on O and 21% on Zn.", "The spectrum has no gap wider than 6 cm⁻¹.", "The forces are those of its calculated ferromagnetic order at 0 K."]}, "run_times": {"this_property": ["r²SCAN+U single point, 56 runs (spin-polarised): from 29 s (14 atoms, 864 k-points) to 4.8 min (28 atoms, 432 k-points) on 16 vCPUs (AMD EPYC), summing to 2.8 h.", "phonopy, phonon spectrum and thermal properties from given force constants (14 atoms): 3 s on 4 vCPUs (AMD EPYC).", "phonopy, phonon density of states from given force constants (14 atoms): 2 s on 4 vCPUs (AMD EPYC).", "phonopy, phonon dispersion from given force constants (14 atoms): 2 s on 4 vCPUs (AMD EPYC).", "Together these used 45 vCPU-hours."]}}